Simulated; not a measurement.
{"film": "amorphous InGaZnO₄ of low density (4.75 g/cm³)", "defect": "an oxygen vacancy", "series": "Oxygen vacancies in amorphous InGaZnO₄ of low density (4.75 g/cm³), from site to site", "method": "Plane-wave PAW DFT in our DFT code, at the one k-point (¼, ¼, ¼) and at the film's own fixed lattice. r²SCAN found the structures, with the middle of a smooth cutoff at 330 eV in the searches and then at 540 eV. HSE06, DD-PBE0 and HISS are single points at those structures, at 510 eV. DD-PBE0 has 1/ε∞ = 0.337 of exact exchange, by the film's calculated ε∞, and HISS is a double range-separated hybrid. An even number of electrons was relaxed without spin, and then tested for a lower magnetic state in r²SCAN, but in the hybrids only at saddles with a narrow gap. \"HSE06, relaxed\" is no single point, but has each structure converged again in HSE06. At each charge DFT relaxed starting structures about the site, and for a full shell that stayed there a learned potential proposed more. The lowest form at the site was taken, which needn't be the lowest in the cell. Where hops were searched, it then settled, step by step, into any lower minimum that it reaches with its electrons kept, either over less than 0.2 eV or, if that minimum is no hop away, by a way no higher than its lowest hop. Values are for the settled form unless they say otherwise. A vacancy lies at that O site of the perfect film which is left over when all O are matched to those by the least movement, so it can move while trapped electrons stay on some of the same metals. An ionised one often settles at another site, and its main level then includes that move. Annealing, which wasn't done, would let an ionised one find lower sites and the glass close up further about it, and so raise its levels. A formation energy has the Fermi level at the conduction edge, counts O from ½O₂ and H from ½H₂ at rest, and has Kumagai and Oba's correction for a charge's images. A level (q/q′) is the Fermi level at which those charges tie. Levels are counted from the same method's conduction edge in the perfect cell, with its atoms at rest, so a negative one is in the gap and a positive one in the band. That edge is at Γ, from a 2×2×2 mesh. Electrons that spread over more than a quarter of the atoms are the band's, and give no value. Atoms' shares and charges, lengths and harmonic wavenumbers are r²SCAN's. A free energy adds the ideal gas and three modes for each atom that comes or goes, and no other change in the film's vibrations or edges. To see whether the glass itself had relaxed, each full shell's form was undone, with any missing O put back in the best of up to 25 holes. A form one hop away wasn't, and may include such a gain. It's the end of one of the lowest few hops, and others may end lower. In, Ga and Zn count as bonded to O within 2.65, 2.35 and 2.5 Å, and to H within 2.45, 2.2 and 2.25. A bond to O is broken or made if it passes that by 0.15 Å on both sides. Coordinates are in Å from the O, the vacant site, the H or the middle of two H.", "film's_making": "The film is modelled by 8 cubic, periodic and stoichiometric cells of 168 atoms, with no surface and no hydrogen of their own. A learned potential cooled each from a melt, at 10 K/ps from 1,900 to 700 K, in a swollen box that it then released, which left it less dense, with wider voids. r²SCAN relaxed the cells to zero pressure, though a cube keeps a shear stress of about 1 GPa, and aged them: it put a vacancy (neutral, and +2) or a proton at each O, or a hydride beside each metal atom, relaxed, undid that and relaxed again, and kept any form that was over 0.04 eV lower with no O–O or metal–metal bond. A wider search can still find lower ones. A sputtered or ALD film isn't made so, and its structure may differ.", "known_errors": "At 34 sites r²SCAN's search was repeated with twice the effort and another seed. Of their 60 forms, 49 kept their energy within 0.05 eV. Seven came out lower, by up to 0.4 eV (about 30% of r²SCAN's gap), and four higher, by up to 0.75. Forms in five compositions were relaxed again in cells eight times as large, in r²SCAN at the lower cutoff and with no new search. Some bare vacancies then gave their electrons to the band, and fell by 0.4 to 1.5 eV (30% of r²SCAN's gap or more), so the small cell can hold forms that a film wouldn't. They were all three neutral ones whose filled level lay within 0.3 eV of the conduction edge, three of 13 from there to 0.7, and seven of nine at +1 within 0.6, but none of 13 deeper forms. With electrons kept at the defect, 39 levels moved by 0.05 eV (root mean square; 4% of that gap), and 81 formation energies by 0.06, but 20 others, in which more than five atoms move over 0.5 Å, by 0.18 (15%). At the same structures, 16 r²SCAN levels differed in VASP by 0.04 eV, and 40 formation energies by 0.07 (root mean squares; 3 and 5% of the gap). From each method's conduction edge, 29 levels lay on average 0.57 eV higher in r²SCAN than in the RPA with G₀W₀'s edge, and 0.40 higher in HSE06 (19 and 14% of G₀W₀'s gap). DD-PBE0's and HISS's differed from the RPA's by 2 and 5% of it (root mean squares), though their gaps are 17% wider. Where the ionised vacancy barely stays at its site, how far it settles depends on the search. ", "lab_check": "We found no measured thermodynamic level or formation energy of this defect in an amorphous film, so those and their trends with composition are unchecked. In crystalline ZnO, each method makes the vacancy deep, with no stable +1 charge, as is observed. Its filled level's depth there was 32% (1.0 eV) less than its absorption peak's energy in HSE06, which misses our bar of 0.8 eV, and 9 to 11% less in DD-PBE0 and HISS. With no bar set, 53 neutral vacancies' filled levels in amorphous InGaZnO₄ were compared with the mean optical depths of states in two sorts of transistor, which were put down to vacancies only by comparison with DFT. On average HSE06's were 17 and 31% too shallow, DD-PBE0's 36 and 13% too deep, and HISS's within 15%. HSE06's gap of amorphous InGaZnO₄ is 21% under measured ones, and DD-PBE0's and HISS's are 8 to 9% over.", "cell": {"atoms": "In24 Ga24 Zn24 O96", "side_Å": 13.74, "film's_density_g/cm³": 4.75}, "site": "cell 7, site 130 (In2Ga), an O that was chosen at random, apart from its cell's others", "that_O_in_the_perfect_film": {"its_metals_(and_how_many_O_each_has)": "Ga at 1.82 Å (4 O), In at 2.15 Å (5 O), In at 2.16 Å (5 O)", "Bader_charge_e": -1.31, "electron's_potential_energy_over_the_mean_at_O_eV": 0.11, "atoms_within_3.5_Å_xyz": "O 0.00 0.00 0.00; Ga -0.91 -0.73 1.39; In 0.13 -0.49 -2.09; In 0.90 1.97 -0.10; O 0.73 1.55 -2.13; Zn 1.84 -0.23 2.06; O -2.36 0.46 1.60; O 2.56 1.10 0.85; O 0.13 -0.76 2.95; Ga -1.48 2.07 1.78; O -1.46 -2.45 1.41; O -1.70 -1.53 -2.22; O 0.16 1.95 2.57; O -1.00 3.10 0.30; O 1.06 -2.42 -2.09"}, "cell's_gap_eV": {"r²SCAN": 1.6, "HSE06": 2.69, "DD-PBE0": 4.22, "HISS": 3.55, "HSE06, relaxed": 2.76}, "calculated_static_permittivity_in_the_correction": 8.0, "charges": [{"charge": "+2", "starting_structures": "27, of which 5 went to another place or bonding", "film's_change": {"furthest_move": "O by 1.67 Å", "move_over_0.5_Å": "7 O, 1 Zn, 1 In and 2 Ga", "bonds_broken": "1 In–O, 1 Ga–O and 2 Zn–O", "bonds_made": "1 In–O, 1 Ga–O and 3 Zn–O"}, "atoms_within_3.5_Å_xyz": "Ga -0.62 -1.07 1.62; O -1.79 0.31 1.06; O 1.18 -1.39 1.08; In 0.08 -0.56 -2.34; O 0.60 1.39 -2.14; Zn 2.05 0.14 1.90; Ga -1.18 1.96 1.65; In 1.19 2.52 -0.53; O 2.58 1.34 0.52; O 0.41 1.62 2.55; O -1.76 -1.49 -2.24; O -0.75 3.15 0.30; O -1.43 -2.66 1.40; O 1.01 -2.42 -2.17", "formation_energy_eV": {"r²SCAN": 4.02, "HSE06": 4.21, "DD-PBE0": 5.63, "HISS": 5.27, "HSE06, relaxed": 4.25}, "of_which_the_images'_correction_in_r²SCAN_eV": 0.55, "a_lower_form_one_hop_away": {"hop": "the vacancy moves", "barrier_in_r²SCAN_eV": 0.73, "formation_energy_eV": {"r²SCAN": 2.75, "HSE06": 3.1, "DD-PBE0": 4.48, "HISS": 4.12, "HSE06, relaxed": 3.14}}}, {"charge": "+1", "starting_structures": "5, of which 1 gave electrons to the conduction band", "trapped_electrons": {"of_the_highest_filled_level": "Ga with 3 O has 33% (and gains 0.55 e), In with 4 O has 7% (and gains 0.13 e)", "closest_of_those_metals": "Ga–In at 3.74 Å, against 3.64 in the perfect film"}, "film's_change": {"furthest_move": "In by 0.47 Å", "bonds_made": "1 In–O"}, "trapped_electrons'_Kohn–Sham_level_eV": {"r²SCAN": -1.1, "HSE06": -1.64, "DD-PBE0": -2.96, "HISS": -2.18, "HSE06, relaxed": -1.53}, "formation_energy_eV": {"r²SCAN": 4.67, "HSE06": 4.75, "DD-PBE0": 5.51, "HISS": 5.45, "HSE06, relaxed": 4.77}, "of_which_the_images'_correction_in_r²SCAN_eV": 0.16}, {"charge": "0", "starting_structures": "38, of which 9 gave electrons to the conduction band", "trapped_electrons": {"of_the_highest_filled_level": "In with 3 O has 15% (and gains 0.66 e), Ga with 3 O has 13% (and gains 0.59 e)", "closest_of_those_metals": "In–Ga at 2.63 Å, against 3.64 in the perfect film"}, "film's_change": {"furthest_move": "O by 1.61 Å", "move_over_0.5_Å": "5 O, 3 In, 2 Zn and 1 Ga", "bonds_broken": "3 In–O and 1 Zn–O", "bonds_made": "3 In–O and 1 Zn–O"}, "atoms_within_3.5_Å_xyz": "In -0.04 -0.73 -1.26; Ga -0.87 -0.80 1.23; O 0.43 1.18 -2.09; Zn 1.76 -0.05 1.76; O 2.37 1.21 0.37; In 1.03 2.47 -0.56; O -2.28 0.48 1.46; O 0.13 -0.75 2.79; Ga -1.40 2.08 1.63; O 0.20 1.95 2.48; O -0.96 3.12 0.19; O -1.60 -2.45 1.50; O -1.64 -1.58 -2.39; O 1.03 -2.35 -2.07", "trapped_electrons'_Kohn–Sham_level_eV": {"r²SCAN": -1.52, "HSE06": -2.28, "DD-PBE0": -3.64, "HISS": -2.9, "HSE06, relaxed": -2.28}, "formation_energy_eV": {"r²SCAN": 3.81, "HSE06": 3.67, "DD-PBE0": 3.8, "HISS": 4.05, "HSE06, relaxed": 3.67}, "a_lower_form_one_hop_away": {"hop": "the vacancy moves", "barrier_in_r²SCAN_eV": 1.96, "formation_energy_eV": {"r²SCAN": 3.25, "HSE06": 3.07, "DD-PBE0": 3.27, "HISS": 3.58, "HSE06, relaxed": 3.07}}}], "level_(+2/0)_from_the_conduction_edge_eV": {"r²SCAN": -0.1, "HSE06": -0.27, "DD-PBE0": -0.91, "HISS": -0.61, "HSE06, relaxed": -0.29}, "that_level_with_the_lower_forms_one_hop_away_eV": {"r²SCAN": 0.25, "HSE06": -0.01, "DD-PBE0": -0.61, "HISS": -0.27, "HSE06, relaxed": -0.03}, "stable_charge_at_the_conduction_edge,_before_any_hop": {"r²SCAN": "0", "HSE06": "0", "DD-PBE0": "0", "HISS": "0", "HSE06, relaxed": "0"}, "those_methods_agree_on_it": true, "levels_with_every_charge_at_the_chosen_site_eV": {"(+2/+1)": {"r²SCAN": 0.65, "HSE06": 0.54, "DD-PBE0": -0.12, "HISS": 0.18, "HSE06, relaxed": 0.52}, "(+1/0)": {"r²SCAN": -0.85, "HSE06": -1.08, "DD-PBE0": -1.7, "HISS": -1.41, "HSE06, relaxed": -1.1}}, "correlation_energy_U_there,_the_second_electron's_level_less_the_first's_eV": {"r²SCAN": -1.5, "HSE06": -1.63, "DD-PBE0": -1.58, "HISS": -1.59, "HSE06, relaxed": -1.62}, "notes": ["At charge +2, the film doesn't go back once the defect is undone, but in r²SCAN stays 0.18 eV over where it began.", "At charge 0, the film doesn't go back once the defect is undone, but in r²SCAN stays 0.26 eV over where it began.", "In r²SCAN, the other charge is the stable one after that hop."], "note_on_the_runs": "A run of rough relaxations has up to four, with the time of all and the steps of the longest.", "run_times": ["rough r²SCAN relaxations of a search, in our DFT code, 41 runs (167 to 168 atoms): 83 to 907 s each on 8 vCPUs (AMD EPYC, Intel Xeon).", "relaxations with a learned potential, and not DFT, 2 runs (167 atoms): 4 to 6 s each on one shared H100.", "r²SCAN relaxation and single point, in our DFT code, 5 runs (167 to 168 atoms): 229 to 640 s each on 8 vCPUs (AMD EPYC, Intel Xeon).", "single points in HSE06, DD-PBE0, HISS, with the search for lower states, in our DFT code, 3 runs (167 to 168 atoms): 43 to 68 s each on one H200.", "HSE06 relaxation and single point, in our DFT code, 3 runs (167 to 168 atoms): 21 to 33 s each on one H200.", "rough r²SCAN relaxations of a search, in our DFT code, 3 runs (167 atoms): 262 to 708 s each on 4 vCPUs (AMD EPYC).", "single points in HSE06, DD-PBE0, HISS, with the search for lower states, in our DFT code (167 atoms): 169 s on one H100.", "HSE06 relaxation and single point, in our DFT code (167 atoms): 77 s on one H100.", "the molecule O₂ in each method, in our DFT code (2 atoms): 75 s on one H200.", "r²SCAN force constants by finite differences, in our DFT code (168 atoms): 261 s on 8 vCPUs (AMD EPYC).", "rough r²SCAN relaxations of a search, in our DFT code (168 atoms): 10 s on one H200.", "r²SCAN relaxation and single point, in our DFT code (168 atoms): 15 s on one H100.", "single points in r²SCAN, HSE06, DD-PBE0, HISS, with the search for lower states, in our DFT code (168 atoms): 132 s on one H200.", "single points in HSE06, with the search for lower states, in our DFT code (168 atoms): 40 s on one H200."]}